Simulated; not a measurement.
{"formula": "CsRb2Np3O12", "space_group": "R-3m", "property": "refractive index and optical absorption", "method": {"name": "r²SCAN with spin–orbit coupling, by independent particles, with the shift that would give HSE06's gap without the coupling, and without excitons, local fields or phonons", "program": "dft", "known_error": "In our tests it missed 15 measured gaps of compounds of Tl, Pb or Bi by 0.4 eV on average, mostly too low, and eight refractive indices were 4% too high."}, "notes": ["Each transition is smeared by 0.1 eV, which limits how well an onset is placed.", "The remaining notes are on the crystal's structure and ground state.", "Where empty 5f levels set the gap, that in r²SCAN can be far narrower than a hybrid functional's, and we haven't tested it against measurement.", "With spin–orbit coupling a gap in r²SCAN is usually too narrow, so it needn't be nearer the real one than the gap without."], "caution": "Some of these results are doubtful; see the notes after them.", "values": {"refractive_index_at_long_wavelengths": 2.03, "electronic_permittivity": 4.14, "refractive_index_at_589_nm": 2.17, "refractive_index_at_589_nm_by_polarisation": {"across c": 2.25, "along c": 1.99}, "birefringence_at_long_wavelengths": 0.135, "birefringence_at_589_nm": 0.258, "abbe_number": null, "onset_of_direct_absorption_at_1_per_μm_eV": 2.62, "onset_above_band_gap_eV": 0.23, "onset_of_direct_absorption_at_10_per_μm_eV": 3.19, "direct_absorption_at_589_nm_per_μm": 0, "efficiency_of_an_ideal_solar_cell_0.5_μm_thick_by_direct_absorption_percent": 10.3}, "structure": {"cell": {"a": 7.967, "c": 18.624}, "sites": [["Cs", "3a", 0, 0, 0], ["Rb", "6c", 0, 0, 0.3891], ["Np", "9d", 0.5, 0, 0.5], ["O", "18h", 0.1287, 0.8713, 0.1446], ["O", "18h", 0.1319, 0.8681, 0.7397]], "relaxed_in": "r²SCAN", "starting_structure": "a calculated one from the Alexandria database"}, "ground_state": {"method": "r²SCAN", "program": "dft", "energy_above_hull_meV_per_atom": 53, "magnetic_order": "none"}, "notes_on_the_results": {"notes": ["Every transition is moved up by 1.58 eV, which without the coupling would make the least direct gap 2.81 eV, as in HSE06. The coupling narrows r²SCAN's least direct gap by 0.42 eV, to 0.81 eV, which the shift makes 2.39 eV. It narrows r²SCAN's band gap by 0.42 eV, and the same change turns the 2.81 eV in HSE06 into 2.39 eV.", "Some polarisation reaches 1 per μm at 2.59 eV, and at 3.16 eV all of them do, a spread of 0.57 eV. By axis, it is first reached at 2.59 eV across c and 3.16 eV along c.", "Up to 9 eV, the mean ε₂, smoothed by 0.1 eV, has peaks of 2.8 at 3.4 eV, 3.6 at 4.5 eV, 2.7 at 5.7 eV and 3.0 at 7.3 eV.", "The mean index rises by 0.1782 from 656 to 486 nm, for an Abbe number of 6.6, which doesn't count, since the crystal absorbs at or near those wavelengths.", "Sunlight (AM1.5G) offers 7.6 mA/cm² above the band gap of 2.39 eV, of which a film 500 nm thick on a mirror, with no reflection at its front, absorbs 5.4. With only the radiative loss of a perfect absorber with that gap, a film's efficiency would be 10.3%. That is as uncertain as the absorption near the edge.", "Without the coupling, by the same functional and shift, absorption would reach 1 per μm at 3.18 eV, which is 0.37 eV above its band gap of 2.81 eV; the spread between polarisations would be 0.44 eV; the index at 589 nm would be 2.14; the Abbe number would be 10.5; a film's efficiency would be 3.5%.", "With an empty 5f shell, the real absorption can begin far under HSE06's gap. UO₃'s begins about 1 eV under it (Wei et al., Chem. Sci. 16, 6744, 2025), and uranyl salts absorb from 2.5 eV (Skrodzki et al., Sci. Rep. 8, 11629, 2018), though our HSE06 gives UO₂F₂ a gap of 5.0 eV. The shift exceeds the unshifted direct gap with the coupling, so the strength of the absorption near the edge is uncertain. r²SCAN misplaces the f levels of Np, so the transitions from or to them are unreliable."]}, "run_times": {"this_property": ["HSE06 single point with band energies (18 atoms, 50 k-points, bands at 2 k-points): 2.4 min on 16 vCPUs (Intel Xeon).", "r²SCAN+SOC single point with band energies (18 atoms, 3×3×3 k-mesh, with a search for the band edges over many further k-points): 2.2 min on 16 vCPUs (Intel Xeon).", "r²SCAN+SOC single point with independent-particle optics (18 atoms, 108 k-points, 2,916-point k-mesh for the optics, 206 empty bands): 69 min on 32 vCPUs (Intel Xeon).", "r²SCAN single point with independent-particle optics (18 atoms, 108 k-points, 2,916-point k-mesh for the optics, 103 empty bands): 5.0 min on 16 vCPUs (Intel Xeon).", "r²SCAN single point with independent-particle optics (18 atoms, 4×4×4 k-mesh, 103 empty bands, k·p interpolation between the k-points): 13 min on 4 vCPUs (Intel Xeon).", "Together these used 40 vCPU-hours."]}}